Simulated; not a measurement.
{"formula": "LaNiRhGaSb", "space_group": "P4/nmm", "property": "optical response and colour of a metal", "method": {"name": "r²SCAN", "program": "dft", "known_error": "In our tests on 21 metals, its reflectance near 633 nm missed the measured one by 4 percentage points in the median, but by 19 to 28 in copper, TiN and AuAl₂, and in an earlier test by 38 in VN."}, "notes": ["The spectrum is that of independent particles, without local fields or spin–orbit coupling. The free electrons' damping isn't calculated, but taken as 0.1 eV. The transitions between bands are smeared by 0.1 eV, and their lifetimes, which would smooth peaks and dips, are left out.", "A reflectance is a flat surface's at normal incidence, and the colour is that of its mirror reflection in daylight. They and ε are means over polarisations. The film is free-standing and has that mean ε, and the sunlight is AM1.5G. The sphere is far smaller than the wavelength, and a value for a range is a mean over photon energy.", "r²SCAN misplaces the f levels of La, so the transitions from or to them are unreliable.", "The lowest plasmon is taken as the first energy at which ε₁ rises through zero with an ε₂ under 2, or under 5 if that zero is sharp. The strongest peak of energy loss can lie far higher. Over 8 eV ε₁ often grazes zero, so the plasmon can be many eV wide, and another zero could have counted. Its energy hasn't been tested against measurement."], "values": {"unscreened_plasma_energy_of_free_electrons_eV": 3.26, "least_unscreened_plasma_energy_over_polarisations_eV": 2.67, "polarisation_of_plasmon_and_onset": "across c", "lowest_plasmon_eV": 13.64, "interband_onset_eV": null, "reflectance_percent": {"450 nm": 43, "550 nm": 49, "633 nm": 53, "650 nm": 53}, "permittivity_at_633_nm": {"ε1": -0.64, "ε2": 18}, "interband_ε2": {"0.5 eV": 42, "0.75 eV": 48, "1 eV": 30, "1.25 eV": 19, "1.5 eV": 18, "2 eV": 17, "3 eV": 8.7, "5 eV": 7.4}, "plasmonic_quality_−ε1/ε2_at_633_nm": 0.04, "colour_CIELAB": {"L*": 75, "a*": 2, "b*": 7, "C*": 8}, "sunlight_absorbed_by_an_opaque_piece_percent": 47, "daylight_through_a_10_nm_film_percent": 31, "width_of_hyperbolic_range_eV": 0.0, "absorption_of_a_small_sphere_in_water_um2_per_um3": {"400 to 700 nm": 20, "700 to 1350 nm": 6.6}, "mean_interband_ε2_from_800_to_2500_nm": 31}, "structure": {"origin_choice": 2, "cell": {"a": 4.469, "c": 9.86}, "sites": [["La", "2c", 0.25, 0.25, 0.2377], ["Ni", "2a", 0.75, 0.25, 0], ["Rh", "2c", 0.25, 0.25, 0.6043], ["Ga", "2b", 0.75, 0.25, 0.5], ["Sb", "2c", 0.25, 0.25, 0.8699]], "relaxed_in": "r²SCAN", "starting_structure": "a calculated one from the Open Quantum Materials Database"}, "ground_state": {"method": "r²SCAN", "program": "dft", "energy_above_hull_meV_per_atom": 86, "magnetic_order": "none"}, "notes_on_the_results": {"notes": ["The free electrons' plasma energy is 3.26 eV (3.5 across c and 2.7 along c). The plasmon is given for light polarised across c, where the crystal conducts best. That polarisation's ε₁ first rises through zero at 1.19 eV, but with an ε₂ of 19 that is too damped to count as a plasmon. The lowest zero that is sharp, or has little loss, is the plasmon at 13.64 eV.", "Up to 8 eV, the mean ε₂ of the transitions between bands has local peaks of 11 at 4.2 eV and 8.4 at 7.0 eV. For light polarised across c, the ε₂ of the transitions between bands is already over 1 at 0.3 eV, the lowest energy that is looked at, so no onset is given. A clear window, in which it stays under 1 just above the plasmon, is looked for only where the plasmon lies under 5 eV.", "At 633 nm, by axis, ε is 1.4 + 19i across c and −4.7 + 15i along c. Depending on the polarisation, it reflects 52% across c and 56% along c, a contrast of 4 points.", "The absorption of a small sphere of it in water has no strong, clear peak between 0.5 and 5 eV, but rises to 55 μm² per μm³ by 5 eV. The sphere's plasmon needs ε₁ near −3.5 and a small ε₂.", "From 1.19 eV to 2.32 eV, ε₁ is negative for one polarisation and positive for another, and that is the widest of several such stretches. But to count as hyperbolic it has to be larger in size than ε₂ in both, and no such range is 0.05 eV wide. Within that stretch it comes nearest at 1.44 eV, where ε is 4.8 + 19i across c and −5.8 + 16i along c."]}, "run_times": {"this_property": ["r²SCAN single point with independent-particle optics (10 atoms, 294 k-points, 147-point k-mesh for the optics, 177 bands, k·p interpolation between the k-points): 2.2 min on 4 vCPUs (AMD EPYC)."]}}